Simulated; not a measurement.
{"formula": "Y4PdPS2", "space_group": "P2/m", "property": "plasma frequency and Fermi velocity", "method": {"name": "r²SCAN", "program": "The DFT code and BoltzTraP2 26.3.1", "known_error": "In our tests on 28 metals, its plasma frequencies missed the measured ones by 13% in the median and were mostly too high, most of all in the magnets Fe and FeSn, at 1.7 and 2.6 times the measured."}, "notes": ["BoltzTraP2 interpolated the bands from 2322 irreducible k-points. The sums over the Fermi surface are at 300 K, without spin–orbit coupling. The plasma frequency is Drude's, unscreened. All electrons are taken to have one mean free path λ, which isn't calculated. Correlations that make electrons heavier are left out."], "structure": {"cell": {"a": 6.884, "b": 3.95, "c": 6.951, "beta": 108.61}, "sites": [["Y", "2m", 0.255, 0, 0.754], ["Y", "2n", 0.2549, 0.5, 0.2524], ["Pd", "1a", 0, 0, 0], ["P", "1e", 0.5, 0.5, 0], ["S", "1f", 0, 0.5, 0.5], ["S", "1g", 0.5, 0, 0.5]], "relaxed_in": "r²SCAN", "starting_structure": "a calculated one from the Alexandria database"}, "values": {"plasma_frequency_eV": 2.5, "rms_fermi_velocity_1e5_m_per_s": 3.44, "resistivity_times_mean_free_path_1e-16_ohm_m2": 28.0, "lowest_plasma_frequency_eV": 2.08, "highest_plasma_frequency_eV": 2.9, "resistivity_times_mean_free_path_along_best_axis_1e-16_ohm_m2": 21.9, "resistivity_times_mean_free_path_along_worst_axis_1e-16_ohm_m2": 39.2}, "ground_state": {"method": "r²SCAN", "program": "dft", "energy_above_hull_meV_per_atom": 95, "magnetic_order": "none"}, "notes_on_the_results": {"notes": ["The plasma frequency is 2.90 eV along b, 2.46 along [101] and 2.08 along [10−1], with a root mean square of 2.50. On their own k-mesh, these sums have 0.45 states per eV and atom at the Fermi level.", "The resistivity times λ is 21.9 × 10⁻¹⁶ Ω m² along b, 27.9 along [101] and 39.2 along [10−1], with a harmonic mean of 28.0."]}, "run_times": {"this_property": ["r²SCAN single point with band energies, 7 runs (8 atoms, 250 k-points): from 6 s (bands at 330 k-points) to 29 s (bands at 2,322 k-points) on 16 vCPUs, summing to 1.8 min.", "BoltzTraP2, band interpolation and Boltzmann transport, 4 runs (8 atoms, 4 bands): from 3 s (330 irreducible k-points) to 27 s (2,322 irreducible k-points) on 4 vCPUs (AMD EPYC), summing to 40 s.", "Together these used 31 vCPU-minutes."]}}